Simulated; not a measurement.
{"formula": "Mn2Al3Si3O11(OH)3", "space_group": "P2_1/m", "property": "the elastic constants, and the bulk, shear and Young's moduli", "method": {"name": "small strains, starting from the crystal as relaxed in r²SCAN", "program": "VASP 6.6.1", "run_in": "r²SCAN", "as_run": ["VASP strained the relaxed crystal, in r²SCAN."], "in_general": "The cell is strained slightly along each independent direction, its atoms are relaxed, and the elastic constants are read from the stresses, in the ground state's own method and magnetic order. The moduli are Hill's means for a dense polycrystal at 0 K. They say how a perfect crystal gives at first, and nothing of when it yields or breaks. Our DFT code, VASP or ABINIT gives the forces and stresses, and our own scripts fit the constants to them. Outside our DFT code they also relax the atoms, and they correct VASP's stress for its cutoff.", "caveats": ["This is ideal sursassite. The mineral also holds some Ca, Mg and Fe."]}, "notes": ["VASP strained the relaxed crystal, in r²SCAN."], "values": {"bulk_modulus_in_GPa": 147, "shear_modulus_in_GPa": 84, "Young's_modulus_in_GPa": 211}, "structure": {"cell": {"a": 8.642, "b": 5.744, "c": 9.68, "beta": 109.19}, "sites": [["Mn", "2e", 0.2471, 0.25, 0.3273], ["Mn", "2e", 0.3348, 0.25, 0.6883], ["Al", "2a", 0, 0, 0], ["Al", "2b", 0.5, 0, 0], ["Al", "2c", 0, 0, 0.5], ["H", "2e", 0.0544, 0.25, 0.7323], ["H", "2e", 0.208, 0.25, 0.9684], ["H", "2e", 0.4474, 0.25, 0.1763], ["Si", "2e", 0.6565, 0.25, 0.4883], ["Si", "2e", 0.7065, 0.25, 0.8056], ["Si", "2e", 0.8073, 0.25, 0.1942], ["O", "2e", 0.0597, 0.25, 0.6311], ["O", "2e", 0.088, 0.25, 0.9239], ["O", "2e", 0.4124, 0.25, 0.0671], ["O", "2e", 0.4935, 0.25, 0.3506], ["O", "2e", 0.5714, 0.25, 0.8929], ["O", "2e", 0.5903, 0.25, 0.6319], ["O", "2e", 0.9126, 0.25, 0.0821], ["O", "2e", 0.9497, 0.25, 0.3604], ["O", "4f", 0.1852, 0.516, 0.1683], ["O", "4f", 0.2281, 0.5133, 0.4999], ["O", "4f", 0.3087, 0.5218, 0.8324]], "relaxed_in": "r²SCAN", "starting_structure": "a measured one from the Crystallography Open Database"}, "notes_on_the_results": {"notes": ["Elastic constants in GPa (atoms relaxed under strains of about 1%, x along a and y in the plane of a and b): C₁₁ = 236, C₁₂ = 96.8, C₁₃ = 88.5, C₂₂ = 301, C₂₃ = 69.5, C₃₃ = 286, C₄₄ = 65.8, C₅₅ = 84.5, C₆₆ = 93.5, C₁₅ = 22.2, C₂₅ = 16.1, C₃₅ = −3.0, C₄₆ = 16.7.", "A polycrystal, by Hill's mean: bulk modulus 147 GPa, shear modulus 83.9 GPa, Young's modulus 211 GPa, Poisson's ratio 0.26."]}, "run_times": {"this_calculation": ["The learned potential PET-OMat, finite-difference Hessian to precondition DFT's relaxation, 9 runs (50 atoms): 22 to 38 s each on 4 vCPUs (AMD EPYC), summing to 4.6 min.", "VASP, r²SCAN relaxation in a fixed cell for the elastic constants, 9 runs (50 atoms, 50 k-points, spin-polarised): from 34 min (4 steps) to 99 min (5 steps) on 32 vCPUs, summing to 8.3 h.", "Together these used 266 vCPU-hours."]}}